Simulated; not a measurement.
{"formula": "FePdOTe", "space_group": "P4/nmm", "property": "magnetic ground state among collinear orders", "method": {"name": "r²SCAN", "program": "dft", "known_error": "On metals of V to Ni other than oxides and halides in our tests, it told rightly whether a magnet has a net moment or is an antiferromagnet in 82 of 96, made strong magnets' net moments 14% too large on average, and gave moments to 13 of 22 that have no magnetic order. Its competing phases and elements may have used any of our builds. Put on one zero, their energies agreed within 0.13 meV per atom in nine of ten, but about one magnetic run in fifty ended in another state."}, "notes": ["The moments are spins alone, and a site's is that within a sphere whose radius is about 0.4 of its atom's shortest bond.", "The values with spin–orbit coupling rest on a further run, with no atom moved and the spins started along c. All the others leave it out.", "Plain r²SCAN's moments in the antiferromagnetic metals that we tested were about right where the measured ones are large, but 1 to 2 μB too high where those are about 2 μB or less. Plain r²SCAN also gives moments, small or large, to many metals that have no magnetic order."], "caution": "Some of these results are doubtful; see the notes after them.", "values": {"magnetic_order": "antiferromagnetic", "kind_of_order_is_decided_in_this_method": true, "net_moment_μB_per_formula_unit": 0.0, "site_moments_μB": {"Fe": [3.53, -3.53], "Pd": [0.13, -0.13]}, "with_spin_orbit": {"sizes_of_spin_moments_μB": {"Fe": 3.53}}, "without_it_on_the_same_k_points": {"sizes_of_spin_moments_μB": {"Fe": 3.53}}, "list_of_orders": [{"order": "the ground state's order (spins opposed in half of the Fe–Fe pairs at 2.97 Å, all at 3.88 Å and half at 8.39 Å)", "energy_meV_per_magnetic_atom": -112}, {"order": "spins opposed in 1/4 of the Fe–Fe pairs at 2.97 Å, half at 3.88 Å and 3/4 at 8.39 Å", "energy_meV_per_magnetic_atom": -58}, {"order": "spins opposed in half of the Fe–Fe pairs at 2.97 Å, half at 3.88 Å and half at 8.39 Å", "energy_meV_per_magnetic_atom": -47}, {"order": "spins opposed in 3/4 of the Fe–Fe pairs at 2.97 Å, half at 3.88 Å and 3/4 at 8.39 Å", "energy_meV_per_magnetic_atom": -25}, {"order": "parallel spins", "energy_meV_per_magnetic_atom": 0}]}, "structure": {"origin_choice": 2, "cell": {"a": 3.864, "c": 9.054}, "sites": [["Fe", "2c", 0.25, 0.25, 0.0644], ["Pd", "2c", 0.25, 0.25, 0.3532], ["O", "2a", 0.75, 0.25, 0], ["Te", "2c", 0.25, 0.25, 0.657]], "relaxed_in": "r²SCAN", "starting_structure": "a calculated one from the Open Quantum Materials Database"}, "ground_state": {"method": "r²SCAN", "program": "dft", "energy_above_hull_meV_per_atom": 183}, "notes_on_the_results": {"notes": ["By their coarse meshes of k-points, the list's energies can be several meV off.", "Spins are opposed in half of the Fe–Fe pairs at 2.97 Å and in all at 3.86 Å. The spins form alternating (110) layers, 2.7 Å apart. The pairs that O bridges at over 140° are Fe–O–Fe at 3.86 Å (146°), all opposed.", "This is the lowest state found from nine collinear starts. The list's distances and energies, per Fe, are from rougher runs with fewer k-points, on the structure relaxed from parallel spins. With the two compared states relaxed and with the full k-points, this state lies 122 meV per Fe below parallel spins. The list leaves out further states, from +14.1 up."]}}